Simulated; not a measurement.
{"material": "La₃In on Ge(111)", "family": "metallic compounds on silicon and germanium", "design": {"semiconductor": "Ge", "face": "(111)", "contact": "La3In"}, "name": "La₃In on Ge(111)", "semiconductor": "Ge", "semiconductor_face": "(111)", "contact": "La3In", "contact_structure": "relaxed from COD 1538828", "contact_space_group": "Pm-3m", "spin": "none, so any magnetic order is left out", "terminating_element": null, "segregated_element": null, "method": "Periodic cells of alternating semiconductor and contact, each with two interfaces and its own orientation of the contact, which takes the strain. The learned potential PET-MAD chose each cell's endings and arrangement. Our DFT code then relaxed all but the semiconductor's middle in r²SCAN (PAW, 480 eV). A barrier joins r²SCAN's Fermi level to the bulk's HSE06 band edges through the electrostatic potential in that middle, with spin–orbit coupling in the valence edge. It and the interface energy are means of the cell's two interfaces. The interface energy is against the bulk semiconductor and the strained contact, whose strain energy is the learned potential's, at the chemical potentials given, which are in the middle of any range that is left free, and against the pure element for any added atoms. That with no reservoir has each cell at the potentials that favour it least, of those that the two crystals allow. A relaxation has settled once its forces are under 0.12 eV/Å and the next step promises under 0.03 eV, or once they are under 0.35 eV/Å and two steps have gained under 0.03 eV.", "check_against_measurements": {"summary": "This method failed its comparison with measurements on such contacts. Against published barriers of 12 compound contacts on Si and Ge, half of them sputtered nitrides and most with one reading, it was 0.30 eV off (root mean square). The difference between two contacts was 0.36 eV off, which is worse than the 0.26 eV of predicting none, and had the right sign in only 7 of 18 pairs that differ by 0.2 eV or more. Three of the nitrides, including the worst miss, had an amorphous layer at the interface, which the calculation lacks, but it fails without them too. SiGe and interface energies are unchecked. So these values are this method's, and aren't known to be a real contact's.", "properties": {}}, "known_limit": "In the comparison with measurements, six of the seven contacts on Ge whose electron barriers were calculated under 0.35 eV measure 0.49 to 0.60 eV. So a low calculated electron barrier on Ge, or a high one for holes, is probably not a real contact's.", "notes": ["every interface is clean and at 0 K; the search lets the outer 3 to 4 Å of each crystal mix, which for a reactive metal can take up most or all of the contact, as that may be only 11 Å thick", "the search is short and can miss the lowest arrangement, and the barriers have no image lowering or band bending", "the k-mesh is shifted to leave out the zone's centre, so states at a band's very edge aren't sampled; a negative barrier means that the Fermi level lies in the band, and its size is rough", "VASP supplied the band edges' small steps from the k-mesh to the true extrema, and the spin–orbit shift"], "caution": "Some of these results are doubtful; see the notes after them.", "electron_barrier_eV": 0.22, "hole_barrier_eV": 0.43, "hse06_band_gap_eV": 0.65, "interface_energy_J_per_m2": -1.99, "interface_energy_with_no_reservoir_J_per_m2": -1.87, "values_are": "means over the cells", "cells_without_a_result": 0, "barrier_standard_error_eV": 0.15, "barrier_standard_error_is": "from the difference between a cell's two interfaces", "chemical_potentials_against_the_elements_eV": {"Ge": 0.0, "La": -0.26, "In": -0.79}, "cells": [{"contact_face": "(100)", "contact_strains_percent": [-3.1, -6.8], "area_angstrom2": 69.7, "formula": "Ge81In9La31", "electron_barrier_eV": 0.22, "hole_barrier_eV": 0.43, "interface_energy_J_per_m2": -1.99, "rough_electron_barriers_at_the_semiconductors_upper_and_lower_faces_from_the_field_in_its_middle_eV": [0.37, 0.06], "k_mesh": [4, 4, 1], "largest_force_eV_per_angstrom": 0.102, "relaxation_settled": true, "thickest_mixed_layer_angstrom": 6.4, "contact_atoms": 40, "contact_atoms_over_3.6_angstrom_from_the_semiconductors": 15, "structure_from_the_learned_potential": {"lattice_angstrom": [[0.0, 6.951, 0.0], [-10.033, -3.476, 0.0], [3.607, 3.023, 45.134]], "species": ["In", "In", "In", "La", "La", "La", "Ge", "Ge", "Ge", "Ge", "Ge", "La", "La", "Ge", "La", "Ge", "Ge", "Ge", "La", "La", "Ge", "Ge", "Ge", "Ge", "Ge", "Ge", "Ge", "Ge", "Ge", "Ge", "Ge", "Ge", "Ge", "Ge", "Ge", "Ge", "Ge", "Ge", "Ge", "Ge", "Ge", "Ge", "Ge", "Ge", "Ge", "Ge", "Ge", "Ge", "Ge", "Ge", "Ge", "Ge", "Ge", "Ge", "Ge", "Ge", "Ge", "Ge", "Ge", "Ge", "Ge", "Ge", "Ge", "Ge", "Ge", "Ge", "Ge", "Ge", "Ge", "Ge", "Ge", "Ge", "Ge", "Ge", "Ge", "Ge", "Ge", "Ge", "Ge", "Ge", "Ge", "Ge", "Ge", "La", "Ge", "La", "La", "Ge", "Ge", "Ge", "Ge", "La", "Ge", "Ge", "La", "La", "Ge", "La", "La", "In", "In", "In", "Ge", "La", "La", "La", "La", "La", "La", "In", "In", "In", "La", "La", "La", "La", "La", "La", "La", "La", "La"], "cartesian_positions_angstrom": [[-3.18, -0.336, -17.987], [-6.653, 2.862, -17.906], [-10.064, -0.146, -17.306], [-6.327, -0.844, -16.844], [-3.354, 2.959, -16.675], [-0.111, 0.085, -16.302], [-8.077, 1.404, -15.989], [-6.191, 3.424, -15.316], [-3.452, -0.372, -15.344], [-2.463, 1.611, -14.086], [-7.553, -1.888, -14.078], [-9.935, 0.15, -13.797], [-5.871, 0.915, -13.633], [-10.014, -3.104, -13.31], [-4.198, 4.476, -13.126], [-1.83, 4.381, -11.209], [-7.815, 1.018, -11.184], [-9.932, 2.438, -11.15], [-2.266, 1.151, -11.034], [-7.718, -2.229, -11.001], [-5.523, 2.431, -11.019], [-4.972, -0.271, -10.941], [-1.95, 3.61, -8.775], [-10.021, 3.488, -8.74], [-8.009, 0.128, -8.738], [-5.895, 3.356, -8.661], [-4.125, -0.08, -8.616], [-2.035, 1.21, -7.863], [-7.973, -2.292, -7.852], [-10.01, 1.194, -7.774], [-3.963, 4.587, -7.771], [-6.036, 1.128, -7.705], [-8.027, -2.317, -5.325], [-4.013, 4.634, -5.325], [-6.02, 1.158, -5.325], [0.0, 4.634, -5.325], [-2.007, 1.158, -5.325], [-6.02, -1.158, -4.506], [-2.007, 5.793, -4.506], [-4.013, 2.317, -4.506], [-8.027, 2.317, -4.506], [0.0, 2.317, -4.506], [-6.02, -1.158, -2.048], [-2.007, 5.793, -2.048], [-4.013, 2.317, -2.048], [-8.027, 2.317, -2.048], [0.0, 2.317, -2.048], [-4.013, 0.0, -1.229], [0.0, 6.951, -1.229], [-2.007, 3.476, -1.229], [-6.02, 3.476, -1.229], [-8.027, 0.0, -1.229], [-4.013, 0.0, 1.229], [0.0, 6.951, 1.229], [-2.007, 3.476, 1.229], [-6.02, 3.476, 1.229], [-8.027, 0.0, 1.229], [-2.007, 1.158, 2.048], [-8.027, -2.317, 2.048], [0.0, 4.634, 2.048], [-4.013, 4.634, 2.048], [-6.02, 1.158, 2.048], [-2.007, 1.158, 4.506], [-8.027, -2.317, 4.506], [0.0, 4.634, 4.506], [-4.013, 4.634, 4.506], [-6.02, 1.158, 4.506], [0.0, 2.317, 5.325], [-6.02, -1.158, 5.325], [-8.027, 2.317, 5.325], [-2.007, 5.793, 5.325], [-4.013, 2.317, 5.325], [-8.061, 2.322, 7.72], [-3.946, 2.288, 7.784], [-0.049, 2.338, 7.785], [-2.019, 5.768, 7.806], [-6.022, -1.115, 7.84], [-6.02, 3.407, 8.574], [-8.126, 0.058, 8.676], [-9.982, -3.426, 8.684], [-1.98, 3.474, 8.817], [-3.987, -0.005, 8.843], [-6.754, 2.608, 10.86], [-3.84, 2.357, 11.06], [-8.863, -2.988, 11.06], [-1.807, 5.786, 11.076], [-6.22, -1.093, 11.087], [-8.65, 0.807, 11.153], [-9.603, 2.439, 12.941], [-2.205, 1.113, 13.337], [-2.242, 3.658, 13.304], [-9.582, -1.09, 13.456], [-4.531, 0.272, 13.56], [-4.524, 4.606, 13.626], [-6.853, 2.439, 13.908], [-1.275, 5.825, 15.264], [-8.572, -2.8, 16.007], [-3.344, 2.507, 15.957], [-6.101, -0.936, 16.006], [-9.749, -0.404, 16.862], [-6.366, 2.595, 17.217], [-3.38, -0.876, 17.557], [-9.177, 2.252, 17.554], [-7.706, 0.692, 19.718], [-4.862, 4.332, 19.787], [-1.072, 0.862, 18.961], [-1.295, 4.339, 19.533], [-8.06, -2.402, 19.407], [-4.511, 1.221, 19.728], [-9.569, -0.812, 22.25], [-6.265, 2.646, 22.383], [-2.922, -0.952, 22.215], [-9.583, 2.725, 22.179], [-6.245, -0.836, 22.508], [-2.843, 2.425, 22.261], [-7.988, 1.485, 25.226], [-4.636, 3.885, 25.282], [-1.278, 0.655, 24.962], [-1.257, 4.275, 24.71], [-7.676, -2.268, 24.982], [-4.922, 0.75, 25.021]]}, "structure_relaxed_in_r2scan": {"lattice_angstrom": [[0.0, 6.951, 0.0], [-10.033, -3.476, 0.0], [3.844, 2.996, 45.271]], "species": ["In", "In", "In", "La", "La", "La", "Ge", "Ge", "Ge", "Ge", "Ge", "La", "La", "Ge", "La", "Ge", "Ge", "Ge", "La", "La", "Ge", "Ge", "Ge", "Ge", "Ge", "Ge", "Ge", "Ge", "Ge", "Ge", "Ge", "Ge", "Ge", "Ge", "Ge", "Ge", "Ge", "Ge", "Ge", "Ge", "Ge", "Ge", "Ge", "Ge", "Ge", "Ge", "Ge", "Ge", "Ge", "Ge", "Ge", "Ge", "Ge", "Ge", "Ge", "Ge", "Ge", "Ge", "Ge", "Ge", "Ge", "Ge", "Ge", "Ge", "Ge", "Ge", "Ge", "Ge", "Ge", "Ge", "Ge", "Ge", "Ge", "Ge", "Ge", "Ge", "Ge", "Ge", "Ge", "Ge", "Ge", "Ge", "Ge", "La", "Ge", "La", "La", "Ge", "Ge", "Ge", "Ge", "La", "Ge", "Ge", "La", "La", "Ge", "La", "La", "In", "In", "In", "Ge", "La", "La", "La", "La", "La", "La", "In", "In", "In", "La", "La", "La", "La", "La", "La", "La", "La", "La"], "cartesian_positions_angstrom": [[-3.366, -0.277, -17.96], [-6.784, 2.952, -17.944], [-10.223, -0.106, -17.388], [-6.494, -0.788, -16.825], [-3.516, 3.102, -16.791], [-0.401, 0.172, -16.208], [-8.295, 1.492, -16.129], [-6.214, 3.477, -15.361], [-3.543, -0.252, -15.259], [-2.72, 1.89, -14.15], [-7.612, -1.891, -14.041], [-10.064, 0.182, -13.793], [-6.012, 0.974, -13.657], [-9.897, -2.986, -13.218], [-4.303, 4.464, -13.194], [-1.95, 4.461, -11.147], [-7.793, 0.988, -11.047], [-9.92, 2.389, -11.173], [-2.307, 1.137, -11.187], [-7.739, -2.229, -11.003], [-5.569, 2.467, -10.976], [-4.989, -0.331, -10.944], [-1.973, 3.596, -8.769], [-10.019, 3.458, -8.742], [-8.003, 0.108, -8.662], [-5.904, 3.364, -8.631], [-4.125, -0.072, -8.634], [-2.023, 1.182, -7.896], [-7.988, -2.326, -7.832], [-10.025, 1.17, -7.774], [-3.97, 4.593, -7.772], [-6.019, 1.121, -7.696], [-8.027, -2.317, -5.325], [-4.013, 4.634, -5.325], [-6.02, 1.158, -5.325], [0.0, 4.634, -5.325], [-2.007, 1.158, -5.325], [-6.02, -1.158, -4.506], [-2.007, 5.793, -4.506], [-4.013, 2.317, -4.506], [-8.027, 2.317, -4.506], [0.0, 2.317, -4.506], [-6.02, -1.158, -2.048], [-2.007, 5.793, -2.048], [-4.013, 2.317, -2.048], [-8.027, 2.317, -2.048], [0.0, 2.317, -2.048], [-4.013, 0.0, -1.229], [0.0, 6.951, -1.229], [-2.007, 3.476, -1.229], [-6.02, 3.476, -1.229], [-8.027, 0.0, -1.229], [-4.013, 0.0, 1.229], [0.0, 6.951, 1.229], [-2.007, 3.476, 1.229], [-6.02, 3.476, 1.229], [-8.027, 0.0, 1.229], [-2.007, 1.158, 2.048], [-8.027, -2.317, 2.048], [0.0, 4.634, 2.048], [-4.013, 4.634, 2.048], [-6.02, 1.158, 2.048], [-2.007, 1.158, 4.506], [-8.027, -2.317, 4.506], [0.0, 4.634, 4.506], [-4.013, 4.634, 4.506], [-6.02, 1.158, 4.506], [0.0, 2.317, 5.325], [-6.02, -1.158, 5.325], [-8.027, 2.317, 5.325], [-2.007, 5.793, 5.325], [-4.013, 2.317, 5.325], [-8.034, 2.315, 7.72], [-3.957, 2.297, 7.783], [-0.062, 2.346, 7.776], [-2.042, 5.762, 7.801], [-6.019, -1.12, 7.818], [-6.016, 3.413, 8.61], [-8.12, 0.037, 8.644], [-9.983, -3.444, 8.606], [-1.994, 3.469, 8.802], [-4.0, -0.005, 8.834], [-6.852, 2.65, 10.918], [-3.872, 2.386, 11.108], [-8.943, -2.893, 10.904], [-1.847, 5.763, 11.09], [-6.218, -1.079, 11.089], [-8.654, 0.74, 11.106], [-9.53, 2.527, 12.869], [-2.189, 1.104, 13.332], [-2.18, 3.682, 13.333], [-9.524, -1.121, 13.417], [-4.537, 0.271, 13.532], [-4.496, 4.651, 13.549], [-6.787, 2.536, 13.992], [-1.142, 5.846, 15.24], [-8.501, -2.729, 16.088], [-3.237, 2.47, 15.945], [-6.035, -0.884, 16.021], [-9.838, -0.484, 16.934], [-6.204, 2.687, 17.346], [-3.284, -1.033, 17.554], [-8.959, 2.136, 17.494], [-7.656, 0.827, 19.877], [-4.738, 4.384, 19.957], [-0.991, 0.68, 18.975], [-1.176, 4.339, 19.674], [-8.051, -2.502, 19.535], [-4.451, 0.953, 19.806], [-9.505, -0.76, 22.345], [-6.19, 2.629, 22.541], [-2.819, -0.884, 22.299], [-9.515, 2.756, 22.346], [-6.181, -0.854, 22.667], [-2.794, 2.555, 22.245], [-7.922, 1.414, 25.403], [-4.481, 3.902, 25.486], [-1.191, 0.845, 25.091], [-1.271, 4.227, 24.759], [-7.65, -2.137, 24.97], [-4.687, 0.588, 24.896]]}}], "notes_on_the_results": {"notes": ["at electron barriers under 0.28 eV the Fermi level is inside r²SCAN's own conduction band, whose electrons may hold the barrier up", "in its cell the two crystals have mixed, so the interface isn't abrupt: the barrier there is that of the mixed layer found, and not of the contact's own crystal and face, and the interface energy includes the heat of that reaction, as far as this thin cell and short search let it go", "the search could add or remove atoms at the chemical potentials given, as if from a reservoir, and the interface energy includes what that gained; had the two crystals been their only source, with pure elements left over, the same cells would give −1.87 J/m², or less if those elements reacted in turn"]}, "run_times": ["structure search with the learned potential PET-MAD, 2 runs (62 to 121 atoms): 316 to 508 s each on 16 vCPUs (AMD EPYC).", "r²SCAN relaxation in our DFT code (121 atoms): 379 s on 16 vCPUs (AMD EPYC).", "r²SCAN single point in our DFT code (121 atoms): 312 s on 60 vCPUs (AMD EPYC)."]}